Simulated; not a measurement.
{"formula": "Rb2Ga2O(BO3)2", "space_group": "P2_1/c", "property": "spin–orbit splittings at the band edges", "method": {"name": "r²SCAN with spin–orbit coupling", "program": "dft", "known_error": "In our tests on 11 semiconductors with no atom heavier than tellurium, r²SCAN's split-off energies were typically 5% under the measured ones (in Carrier and Wei, arXiv:cond-mat/0403409), while its gaps are usually too narrow, and its spin splittings have had only one test against measurement (Sakano et al., arXiv:1205.3005)."}, "notes": ["The bands, and so the gap, were made self-consistent with spin–orbit coupling, with no atom moved.", "The crystal has an inversion, which with time reversal keeps every level twofold, so no band's spins are split.", "The remaining notes are on the crystal's structure and ground state.", "The gap in r²SCAN is typically 20 to 30% too narrow, by our tests."], "structure": {"cell": {"a": 8.743, "b": 7.805, "c": 11.949, "beta": 104.01}, "sites": [["Rb", "4e", 0.0316, 0.1262, 0.1261], ["Rb", "4e", 0.4414, 0.6213, 0.8472], ["Ga", "4e", 0.186, 0.5659, 0.1339], ["Ga", "4e", 0.3464, 0.1206, 0.8875], ["B", "4e", 0.1545, 0.0937, 0.4131], ["B", "4e", 0.3137, 0.6322, 0.5615], ["O", "4e", 0.0178, 0.0041, 0.3674], ["O", "4e", 0.1878, 0.7053, 0.5947], ["O", "4e", 0.2116, 0.1994, 0.3408], ["O", "4e", 0.2422, 0.0705, 0.5239], ["O", "4e", 0.2881, 0.027, 0.0122], ["O", "4e", 0.3247, 0.5352, 0.2722], ["O", "4e", 0.4549, 0.7177, 0.58]], "relaxed_in": "r²SCAN", "starting_structure": "a measured one from the Crystallography Open Database"}, "values": {"r²SCAN_gap_without_the_coupling_eV": 4.44, "r²SCAN_gap_with_the_coupling_eV": 4.44, "valence_top_at": "Γ", "conduction_bottom_at": "Γ", "valence_spin_splitting_meV": 0, "valence_spin_splitting_coefficient_α_eV_Å": 0, "conduction_spin_splitting_meV": 0, "conduction_spin_splitting_coefficient_α_eV_Å": 0}, "ground_state": {"method": "r²SCAN", "program": "dft", "energy_above_hull_meV_per_atom": 0, "magnetic_order": "none"}, "notes_on_the_results": {"notes": ["Without the coupling, neither edge is a threefold level that lies clear of the other bands, so no split-off energy is given."]}, "run_times": {"this_property": ["r²SCAN+SOC single point with band energies (52 atoms, 12 k-points, with a search for the band edges over many further k-points): 59 s on 16 vCPUs (AMD EPYC)."]}}